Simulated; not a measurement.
{"formula": "In2Se3", "space_group": "Cc", "property": "point defect", "of": {"defect": "N on Se's site", "site": ["Se", "4a", 0.138, 0.2669, 0.8956]}, "method": {"name": "r²SCAN+rVV10 supercell at one k-point, searched from several starting structures in PBEsol, corrected for its size, and set against HSE06's band edges", "program": "VASP 6.6.1, with our DFT code for the band edges and the permittivity, and pydefect 0.10.1 for the correction", "known_error": "Twenty-four acceptors' levels were 0.26 eV from measured ones on average, and mostly too deep, and localised holes were up to 0.8 eV too deep; formation energies were 0.5 eV off for Schottky and Frenkel pairs, nearly all in halides, and a like calculation of neutral oxygen vacancies was 0.8 eV off."}, "notes": ["N₂ is taken as no richer than at 1000 K and 1 bar, and all else is at 0 K.", "Only the nearest neighbours are listed, so longer bonds may be left out."], "caution": "Some of these results are doubtful; see the notes after them.", "structure": {"cell": {"a": 7.093, "b": 12.275, "c": 7.077, "beta": 109.23}, "sites": [["In", "4a", 0, 0.0847, 0], ["In", "4a", 0.0281, 0.2558, 0.5036], ["Se", "4a", 0.1249, 0.4243, 0.3517], ["Se", "4a", 0.138, 0.2669, 0.8956], ["Se", "4a", 0.1781, 0.0801, 0.3912]], "relaxed_in": "r²SCAN+rVV10", "starting_structure": "a calculated one from the Alexandria database"}, "values": {"host_band_gap_eV": 1.48, "stable_charges": [0, -1], "further_charges_may_be_stable": true, "transition_levels": [{"charges": "0/-1", "above_valence_band_eV": 0.38, "below_conduction_band_eV": 1.1, "kind": "hole localised at the defect"}], "formation_energy_with_fermi_level_at_valence_band_top_eV": {"+1": 3.48, "0": 3.12, "-1": 3.5}, "formation_energy_with_fermi_level_in_mid_gap_eV": 2.76, "growth_for_these_energies": {"favours_the_defect": "most", "chemical_potentials_from_elements_at_0_K_eV": {"N": -1.03, "Se": -0.71}, "in_equilibrium_with": ["N₂ gas at 1000 K and 1 bar", "solid InSe from the Materials Project"]}, "unpaired_electrons": {"0": 1, "-1": 0}, "capture_of_a_carrier": {"charge_before": 0, "captures": "electron", "zero_phonon_line_eV": 1.1, "relaxation_energy_eV": 0.41, "mean_phonon_energy_meV": 22, "huang_rhys_factor": 18.9, "classical_barrier_to_nonradiative_capture_eV": 0.29, "emission_peak_if_radiative_eV": 0.69, "emission_width_at_300_K_eV": 0.35}}, "ground_state": {"method": "r²SCAN+rVV10", "program": "our DFT code", "energy_above_hull_meV_per_atom": 9, "magnetic_order": "none"}, "repeats": [{"of": "the study of a defect", "report": ["With r²SCAN+rVV10, our DFT code recomputed the charge states that are stable or nearly so, on VASP's structures, with its own PAW files and elemental energies. The conditions of growth, the permittivity and HSE06's shift of the band edges weren't recomputed. Our DFT code's orbitals weren't examined, so VASP's runs decide which states count, and which of them move with a band edge. VASP's values are in brackets. Counting from the valence-band top, it has (0/−1) at 0.37 eV (0.38 eV). The defect's formation energy in mid-gap is 2.85 eV (2.76 eV), and its emission peaks at 0.69 eV (0.69 eV). The band is 0.35 eV wide (0.35 eV) at 300 K, but that keeps the phonons' energy from VASP's forces. The light is that of the transition that was picked from VASP's levels, and its relaxation is 0.41 eV (0.41 eV).", "VASP finds no donor level, and the states that our DFT code repeated give none."], "run_times": {"this_calculation": ["Our DFT code, r²SCAN+rVV10 single point, 4 runs (50 atoms, 1 k-point): from 43 s to 2.0 min (spin-polarised) on 4 vCPUs (Intel Xeon), summing to 4.5 min.", "pydefect, finite-size charge corrections, 2 runs: 2 to 4 s each on 4 vCPUs (Intel Xeon).", "Our DFT code, r²SCAN+rVV10 single point with band energies, 3 runs (10 atoms, 4×4×4 k-mesh): from 29 s (bands at 15 k-points) to 40 s (bands at 26 k-points) on 4 vCPUs (Intel Xeon), summing to 98 s.", "Together these used 25 vCPU-minutes."]}}], "notes_on_the_results": {"notes": ["Charges from +1 to −1 were calculated, in a supercell of 50 atoms whose images lie 11.6 Å apart. There, at one mean-value k-point, away from Γ, VASP relaxed twelve defect structures with PBEsol, and then, with r²SCAN+rVV10, the best at each charge that the defect held. A relaxation stops, often at its first step in the second functional, once it is predicted to gain under 4 meV more in the first or 8 meV in the second, and that gain is counted. One that runs out of steps may have up to 50 meV left. The size correction (after Kumagai and Oba) uses a static permittivity of 9.7 to 13.5 by axis. Of three sites it is on the one that is lowest at a charge of −1, by 0.02 and 1.10 eV in PBEsol. Its other charges were started only there, and on another site its levels may differ.", "Aligned by the mean electrostatic potential, HSE06's valence-band top lies 0.29 eV below r²SCAN+rVV10's, and its conduction-band bottom 0.19 eV above r²SCAN+rVV10's, whose gap is 1.00 eV with the supercell's settings. Unless it is said below, a deep level stays put while those edges move, so its depth changes by that edge's shift.", "At the level (0/−1) the hole is localised on a single N (one with 3 In neighbours). Its energy is taken from the orbital that it empties, in the distorted cell with that orbital filled, since r²SCAN would spread it out, and moves with the valence-band top from r²SCAN to HSE06. It isn't known whether the defect can turn positive, since no starting structure put a second hole into the first one's distortion.", "At a charge of −1, it has 3 In at 2.10 Å, where Se had 3 In at 2.63 Å, and lies 0.5 Å off the site. At a charge of 0 the defect has the localised hole. 69% of its orbital is on one N. The N's 3 bonds to In, of 2.10 Å, lengthen by 0.06 Å. The N moves 0.24 Å relative to those neighbours.", "At a charge of +1 it or the atoms near it can rearrange, but the best such structure that was found misses being stable by 0.36 eV where it comes nearest: it has 1 Se at 1.87 Å and 2 In at 2.16 Å, where Se had 3 In at 2.63 Å (of which 1 In is now 3.87 Å away), and lies 0.9 Å off the site, and one Se atom has moved 1.4 Å towards the defect's site.", "At a charge of 0 the defect can capture an electron from the conduction-band bottom, which frees 1.10 eV. The atoms then move, by 3.9 amu^½ Å in mass-weighted distance, and give 0.41 eV to phonons, so the emission peaks at 0.69 eV. Of that relaxation, 0.09 eV is the correction for the cell's size, mostly for the ions' polarisation beyond it. The motion and its forces are only those within the cell. By the forces that set off that motion, the phonons' mean energy is 22 meV, and so the Huang–Rhys factor is 19. That makes the band 0.22 eV wide at half its height in the cold, and 0.35 eV at 300 K. The two states' parabolas cross 0.29 eV up, which is the classical barrier to capture without light. Any error in HSE06's gap passes into these energies. Stiff modes rule the phonons' mean energy, so the Huang–Rhys factor is a lower bound. In our tests in GaN, this method's emission peaks were 0.15 to 0.9 eV too low.", "The remaining notes are on the crystal's structure and ground state.", "The crystal lies 9 meV per atom above another structure of this formula, one built by analogy with a form of In₂S₃, in space group I4_1/amd.", "At its size, the gap in r²SCAN+rVV10 is typically 20 to 40% too narrow, by our tests, and can be under half the real one."]}, "run_times": {"this_property": ["Our DFT code, r²SCAN single point, 2 runs (10 atoms): 14 s (36 k-points) and 36 s (135 k-points) on 4 vCPUs (AMD EPYC).", "Our DFT code, r²SCAN single point with band energies, 2 runs (10 atoms, 36 k-points): 15 s (bands at 5 k-points) and 38 s (bands at 64 k-points) on 4 vCPUs (AMD EPYC).", "Our DFT code, HSE06 single point (10 atoms, 4×4×4 k-mesh): 2.8 min on 16 vCPUs (AMD EPYC).", "Our DFT code, r²SCAN single point with band energies (10 atoms, 4×4×4 k-mesh, bands at 4 k-points): 24 s on 4 vCPUs (AMD EPYC).", "Our DFT code, r²SCAN DFPT Γ-point phonons, permittivity and Born charges with their ground state (10 atoms, 100 k-points, further k-points of its own for the field's response): 2.2 min on 16 vCPUs (AMD EPYC).", "pydefect, finite-size charge corrections, 18 runs: 1 to 3 s each on 4 vCPUs (AMD EPYC), summing to 44 s.", "Its runs, timed or not, include those on the perfect crystal, and any on an element, but not those behind its hull of competing phases."]}}